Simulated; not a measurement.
{"formula": "CaNbO3", "space_group": "Pnma", "property": "phonon spectrum", "method": {"name": "harmonic phonons by finite displacements in r²SCAN", "program": "The DFT code for the forces and phonopy 4.13 for the interpolation, with our own scripts for the force constants and sums", "known_error": "In our tests on crystals that r²SCAN makes metals without moments, the entropy at 298 K was typically 2% from the measured one and at worst 13% too low (13 crystals), the highest optical frequency at Γ, without any longitudinal shift, typically 4% and at worst 14% (14), and the zone's boundary wasn't tested."}, "notes": ["The force constants are from frozen waves at 8 distinct wavevectors, on a superlattice that is at least 10 Å across.", "The electrons are smeared by 0.15 eV, which weakens any anomaly that comes from the Fermi surface.", "The sums over the modes are given whether or not the crystal survives to each temperature, and leave out anharmonicity, thermal expansion and the electrons' part.", "The k-points can move a metal's low modes far: in our tests a denser mesh raised one by half in one metal, and made a large imaginary one real in another.", "An instability that the Fermi surface causes between the calculated wavevectors could be missed, as could a weak one to a uniform strain.", "The Debye temperature is that of a Debye spectrum with the same mean frequency, and can lie far from the usual one, which rests on the sound waves.", "The dispersion's lines are in the reciprocal axes of the conventional cell, and run from Γ up to the wave that doubles the primitive cell. A point with * is interpolated, which is least sure for the lowest branches, and can make a real mode imaginary.", "Wavevectors q are in the reciprocal axes of the conventional cell."], "caution": "Some of these results are doubtful; see the notes after them.", "structure": {"cell": {"a": 5.649, "b": 7.874, "c": 5.497}, "sites": [["Ca", "4c", 0.0514, 0.25, 0.4906], ["Nb", "4a", 0, 0, 0], ["O", "4c", 0.4748, 0.25, 0.5845], ["O", "8d", 0.2044, 0.5444, 0.7001]], "relaxed_in": "r²SCAN", "starting_structure": "a calculated one from the Materials Project"}, "values": {"has_imaginary_modes": false, "highest_frequency_cm-1": 682, "optical_frequencies_at_gamma_cm-1": [109, 122, 131, 146, 150, 151, 159, 164, 165, 165, 169, 181, 184, 193, 198, 206, 217, 231, 235, 266, 274, 276, 293, 296, 300, 305, 307, 316, 318, 319, 327, 334, 336, 338, 343, 349, 352, 358, 386, 420, 426, 426, 429, 447, 469, 526, 532, 539, 545, 551, 562, 563, 570, 606, 610, 621, 682], "frequencies_at_zone_boundary_cm-1": {"q = (0, 1/2, 0)": [74, 74, 81, 81, 129, 129, 149, 149, 155, 155, 167, 167, 183, 183, 184, 184, 198, 198, 216, 216, 233, 233, 249, 249, 267, 267, 302, 302, 310, 310, 320, 320, 327, 327, 334, 334, 339, 339, 346, 346, 409, 409, 420, 420, 422, 422, 439, 439, 539, 539, 551, 551, 573, 573, 591, 591, 599, 599, 644, 644], "q = (1/2, 0, 1/2)": [91, 91, 109, 109, 120, 120, 141, 141, 147, 147, 152, 152, 165, 165, 180, 180, 192, 192, 225, 225, 231, 231, 256, 256, 262, 262, 274, 274, 299, 299, 308, 308, 328, 328, 345, 345, 347, 347, 363, 363, 404, 404, 411, 411, 448, 448, 463, 463, 512, 512, 539, 539, 553, 553, 555, 555, 556, 556, 630, 630], "q = (0, 0, 1/2)": [104, 104, 117, 117, 133, 133, 137, 137, 142, 142, 147, 147, 191, 191, 196, 196, 201, 201, 217, 217, 235, 235, 238, 238, 252, 252, 292, 292, 302, 302, 303, 303, 325, 325, 330, 330, 339, 339, 385, 385, 394, 394, 401, 401, 430, 430, 458, 458, 552, 552, 559, 559, 560, 560, 568, 568, 584, 584, 625, 625], "q = (1/2, 0, 0)": [109, 109, 112, 112, 131, 131, 133, 133, 154, 154, 161, 161, 169, 169, 191, 191, 207, 207, 225, 225, 239, 239, 253, 253, 264, 264, 270, 270, 289, 289, 308, 308, 322, 322, 325, 325, 336, 336, 376, 376, 390, 390, 401, 401, 424, 424, 456, 456, 549, 549, 557, 557, 558, 558, 568, 568, 581, 581, 625, 625], "q = (0, 1/2, 1/2)": [111, 111, 117, 117, 124, 124, 133, 133, 146, 146, 158, 158, 182, 182, 198, 198, 217, 217, 230, 230, 231, 231, 241, 241, 255, 255, 258, 258, 301, 301, 305, 305, 309, 309, 328, 328, 374, 374, 377, 377, 388, 388, 398, 398, 432, 432, 439, 439, 548, 548, 560, 560, 566, 566, 573, 573, 593, 593, 601, 601], "q = (1/2, 1/2, 1/2)": [113, 113, 113, 113, 130, 130, 130, 130, 149, 149, 149, 149, 172, 172, 172, 172, 220, 220, 220, 220, 229, 229, 229, 229, 273, 273, 273, 273, 302, 302, 302, 302, 347, 347, 347, 347, 363, 363, 363, 363, 384, 384, 384, 384, 462, 462, 462, 462, 525, 525, 525, 525, 565, 565, 565, 565, 604, 604, 604, 604], "q = (1/2, 1/2, 0)": [115, 115, 115, 115, 128, 128, 128, 128, 157, 157, 157, 157, 200, 200, 200, 200, 220, 220, 220, 220, 236, 236, 236, 236, 264, 264, 264, 264, 286, 286, 286, 286, 318, 318, 318, 318, 371, 371, 371, 371, 392, 392, 392, 392, 430, 430, 430, 430, 550, 550, 550, 550, 568, 568, 568, 568, 597, 597, 597, 597]}, "dispersion_cm-1": {"(ζ, 0, 0)": {"ζ = 0": [0, 0, 0, 109, 122, 131, 146, 150, 151, 159, 164, 165, 165, 169, 181, 184, 193, 198, 206, 217, 231, 235, 266, 274, 276, 293, 296, 300, 305, 307, 316, 318, 319, 327, 334, 336, 338, 343, 349, 352, 358, 386, 420, 426, 426, 429, 447, 469, 526, 532, 539, 545, 551, 562, 563, 570, 606, 610, 621, 682], "ζ = 1/4*": [57, 66, 102, 127, 128, 137, 137, 140, 148, 153, 154, 161, 162, 172, 186, 186, 187, 201, 217, 223, 229, 237, 263, 268, 278, 279, 281, 286, 293, 312, 312, 316, 321, 321, 324, 332, 336, 346, 355, 358, 378, 388, 400, 417, 421, 434, 454, 466, 526, 536, 540, 552, 567, 568, 570, 571, 591, 601, 610, 660], "ζ = 1/2": [109, 109, 112, 112, 131, 131, 133, 133, 154, 154, 161, 161, 169, 169, 191, 191, 207, 207, 225, 225, 239, 239, 253, 253, 264, 264, 270, 270, 289, 289, 308, 308, 322, 322, 325, 325, 336, 336, 376, 376, 390, 390, 401, 401, 424, 424, 456, 456, 549, 549, 557, 557, 558, 558, 568, 568, 581, 581, 625, 625]}, "(0, ζ, 0)": {"ζ = 0": [0, 0, 0, 109, 122, 131, 146, 150, 151, 159, 164, 165, 165, 169, 181, 184, 193, 198, 206, 217, 231, 235, 266, 274, 276, 293, 296, 300, 305, 307, 316, 318, 319, 327, 334, 336, 338, 343, 349, 352, 358, 386, 420, 426, 426, 429, 447, 469, 526, 532, 539, 545, 551, 562, 563, 570, 606, 610, 621, 682], "ζ = 1/4*": [39, 42, 86, 100, 110, 129, 140, 148, 152, 164, 164, 172, 179, 182, 184, 185, 196, 197, 198, 222, 225, 227, 260, 268, 268, 288, 296, 302, 306, 309, 315, 320, 326, 326, 332, 336, 340, 343, 346, 354, 369, 394, 420, 425, 427, 431, 445, 451, 530, 541, 547, 552, 559, 559, 572, 582, 605, 608, 627, 670], "ζ = 1/2": [74, 74, 81, 81, 129, 129, 149, 149, 155, 155, 167, 167, 183, 183, 184, 184, 198, 198, 216, 216, 233, 233, 249, 249, 267, 267, 302, 302, 310, 310, 320, 320, 327, 327, 334, 334, 339, 339, 346, 346, 409, 409, 420, 420, 422, 422, 439, 439, 539, 539, 551, 551, 573, 573, 591, 591, 599, 599, 644, 644]}, "(0, 0, ζ)": {"ζ = 0": [0, 0, 0, 109, 122, 131, 146, 150, 151, 159, 164, 165, 165, 169, 181, 184, 193, 198, 206, 217, 231, 235, 266, 274, 276, 293, 296, 300, 305, 307, 316, 318, 319, 327, 334, 336, 338, 343, 349, 352, 358, 386, 420, 426, 426, 429, 447, 469, 526, 532, 539, 545, 551, 562, 563, 570, 606, 610, 621, 682], "ζ = 1/4*": [57, 65, 106, 125, 135, 139, 139, 142, 142, 148, 149, 158, 161, 167, 181, 197, 203, 203, 207, 213, 220, 240, 256, 269, 269, 272, 289, 295, 306, 310, 310, 317, 324, 324, 325, 339, 339, 346, 356, 358, 384, 385, 412, 419, 419, 437, 451, 469, 535, 537, 547, 548, 555, 566, 569, 577, 593, 604, 609, 663], "ζ = 1/2": [104, 104, 117, 117, 133, 133, 137, 137, 142, 142, 147, 147, 191, 191, 196, 196, 201, 201, 217, 217, 235, 235, 238, 238, 252, 252, 292, 292, 302, 302, 303, 303, 325, 325, 330, 330, 339, 339, 385, 385, 394, 394, 401, 401, 430, 430, 458, 458, 552, 552, 559, 559, 560, 560, 568, 568, 584, 584, 625, 625]}}, "density_of_states": {"bin_width_cm-1": 40, "percent_of_modes": [0, 1, 5, 13, 9, 9, 8, 8, 10, 7, 5, 4, 0, 7, 9, 3, 1, 0]}, "mean_frequency_cm-1": 323, "mean_frequency_by_element_cm-1": {"Ca": 181, "Nb": 245, "O": 396}, "debye_temperature_of_the_mean_frequency_K": 619, "widest_gap_cm-1": 42, "branch_groups": [{"branches": 48, "range_cm-1": [0, 470], "kinetic_energy_percent": {"O": 51, "Ca": 25, "Nb": 25}}, {"branches": 12, "range_cm-1": [512, 682], "kinetic_energy_percent": {"O": 98}}], "zero_point_energy_meV_per_atom": 60.0, "vibrational_free_energy_meV_per_atom": {"50 K": 60, "100 K": 59, "200 K": 50, "298 K": 33, "600 K": -56, "1000 K": -230}, "vibrational_entropy_J_per_K_mol_atoms": {"50 K": 0.8, "100 K": 4.2, "200 K": 12.7, "298 K": 20.0, "600 K": 35.4, "1000 K": 47.6}, "isochoric_heat_capacity_J_per_K_mol_atoms": {"50 K": 2.4, "100 K": 8.1, "200 K": 16.2, "298 K": 20.0, "600 K": 23.5, "1000 K": 24.4}, "isochoric_specific_heat_at_298_K_J_per_g_K": 0.553, "mean_on_site_force_constant_N_per_m": {"Ca": 88, "Nb": 390, "O": 168}, "rms_displacement_along_one_axis_at_298_K_Å": {"Ca": 0.09, "Nb": 0.054, "O": 0.081}, "rms_displacement_along_one_axis_at_0_K_Å": {"Ca": 0.051, "Nb": 0.031, "O": 0.057}, "rms_displacement_by_axis_at_298_K_Å": {"Ca": {"a": 0.086, "b": 0.093, "c": 0.091}, "Nb": {"a": 0.055, "b": 0.052, "c": 0.055}, "O": {"a": 0.081, "b": 0.081, "c": 0.081}}}, "ground_state": {"method": "r²SCAN", "program": "dft", "energy_above_hull_meV_per_atom": 62, "magnetic_order": "none"}, "notes_on_the_results": {"notes": ["The zone's boundary is listed only where a wave doubles the cell. The softest mode there has 52% of its kinetic energy on Nb, 26% on O and 22% on Ca, and moves the atoms mostly along c.", "It's calculated as a metal, without LO–TO splitting, so if the real crystal has a gap, the top of each band of modes may be too low."]}, "run_times": {"this_property": ["r²SCAN single point, 81 runs: from 25 s (20 atoms, 512 k-points) to 3.3 min (40 atoms, 256 k-points) on 16 vCPUs, summing to 2.8 h.", "phonopy, phonon spectrum and thermal properties from given force constants (20 atoms): 2 s on 4 vCPUs (Intel Xeon).", "phonopy, phonon density of states from given force constants (20 atoms): 2 s on 4 vCPUs (Intel Xeon).", "phonopy, phonon dispersion from given force constants (20 atoms): 1 s on 4 vCPUs (Intel Xeon).", "Together these used 44 vCPU-hours."]}}